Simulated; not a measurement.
{"formula": "LuRh3B", "space_group": "Pm-3m", "property": "surface energy and work function", "of": {"face": "(1 0 0)", "terminations": ["Rh2B, with LuRh at 2.07 Å beneath it as cut", "LuRh, with Rh2B at 2.07 Å beneath it as cut"]}, "method": {"name": "r²SCAN on a slab", "program": "dft", "known_error": "In our r²SCAN tests on four faces of Fe and Ni, work functions were 0.25 to 1.0 eV too low, and Fe's mean surface energy matched measurement; other magnets' are untested."}, "notes": ["The slab was started in the crystal's magnetic order, and no other was tried at the face.", "The surface stress is rough: in our test on one face of a metal, it went from 0.8 to 1.9 N/m with the mesh and the thickness.", "The cut breaks 23.3 Lu–Rh (2.93 Å), 23.3 Rh–Rh (2.93 Å) and 5.8 Rh–B (2.07 Å) bonds per nm², for the two new faces together.", "The slab's two sides differ, so its energy and stress are their means, and any pair of numbers is in the order of the terminations.", "The slab is bare and stoichiometric. A learned potential (PET-OMat) chose its cut and starting positions, from which r²SCAN relaxed it, with its middle held. A reconstruction may have been missed, and no other thickness was tried."], "caution": "The crystal's structure or ground state is in some doubt; see the notes after the results.", "values": {"mean_surface_energy_J_per_m2": 2.25, "work_function_eV": [5.32, 4.04], "mean_tensile_surface_stress_averaged_over_directions_N_per_m": 1.6, "outer_atoms_move_out_from_slab_middle_A": [{"Rh": -0.13, "B": 0.09}, {"Lu": -0.13, "Rh": -0.04}]}, "structure": {"cell": {"a": 4.142}, "sites": [["Lu", "1a", 0, 0, 0], ["Rh", "3c", 0, 0.5, 0.5], ["B", "1b", 0.5, 0.5, 0.5]], "relaxed_in": "r²SCAN", "starting_structure": "a measured one from the Crystallography Open Database", "slab": {"atoms": 15, "thickness_A": 12.4, "surface_cell": {"a": 4.14, "b": 4.14, "gamma": 90.0}}}, "ground_state": {"method": "r²SCAN", "program": "dft", "energy_above_hull_meV_per_atom": 0, "magnetic_order": "ferromagnetic", "kind_of_order_is_decided_in_this_method": false}, "notes_on_the_results": {"notes": ["The remaining notes are on the crystal's structure and ground state.", "The magnetic order is undecided, since the lowest states are too close to rank with confidence. DFT often gives a metal weak moments that the real one lacks, so this one's may not be real."]}, "run_times": {"this_property": ["The learned potential PET-OMat, first guess at the structure, which DFT may not use (5 atoms): 10 s on 4 vCPUs (AMD EPYC).", "The learned potential PET-OMat, screening and relaxations of candidate slabs, 3 runs (at most 96 atoms): from 29 s (1 face) to 70 s (7 faces) on 16 vCPUs (AMD EPYC), summing to 2.5 min.", "r²SCAN relaxation in a fixed cell (15 atoms, 81 k-points, spin-polarised, cell with vacuum, 5 steps): 2.6 min on 4 vCPUs (Intel Xeon Platinum 8259CL).", "r²SCAN relaxation in a fixed cell, 2 runs (spin-polarised, cell with vacuum, 5 steps): 7 s (40 atoms, 35 k-points) and 9 s (50 atoms, 28 k-points) on one H100 GPU.", "r²SCAN relaxation in a fixed cell (40 atoms, 35 k-points, spin-polarised, cell with vacuum, 5 steps): 3.2 min on 16 vCPUs (Intel Xeon 6975P-C).", "r²SCAN single point, 7 runs: from 31 s (5 atoms, 3,136 k-points, spin-polarised) to 4.6 min (10 atoms, 1,610 k-points, spin-polarised) on 4 vCPUs, summing to 13 min.", "r²SCAN single point, 2 runs (spin-polarised): 3.4 min (10 atoms, 1,680 k-points) and 4.4 min (50 atoms, 60 k-points, cell with vacuum) on 16 vCPUs (AMD EPYC).", "r²SCAN single point (10 atoms, 1,680 k-points, spin-polarised): 8 s on one H100 GPU.", "r²SCAN relaxation in a fixed cell, 2 runs (spin-polarised, cell with vacuum, 5 steps): 50 s (25 atoms, 49 k-points) and 54 s (20 atoms, 63 k-points) on 16 vCPUs (AMD EPYC).", "r²SCAN single point, 2 runs (spin-polarised, cell with vacuum): 47 s (25 atoms, 100 k-points) and 90 s (20 atoms, 140 k-points) on 16 vCPUs (AMD EPYC).", "r²SCAN single point, 4 runs (5 atoms, spin-polarised): from 2.0 min (2,800 k-points) to 2.8 min (3,220 k-points) on 4 vCPUs (AMD EPYC), summing to 9.6 min.", "Together these used 6.3 vCPU-hours and 24 s of an H100.", "These runs were for 5 cuts of its faces together."]}}